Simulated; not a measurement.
{"formula": "Rb2TiSi3O9", "space_group": "P6_3/m", "property": "Seebeck coefficient against doping and temperature", "of": {"carriers": "electrons"}, "method": {"name": "Boltzmann equation at a constant relaxation time, on r²SCAN's bands with spin–orbit coupling", "program": "The DFT code and BoltzTraP2 26.3.1", "known_error": "In our only tests with gaps over 1 eV in r²SCAN, on three oxides and TiCoSb, whose gaps reach 2.2 eV, it fell short of all 14 measured coefficients, typically by a third. Our checks add no k-points between the lines that a note describes, so a value can occasionally be off by several times what they show, above all where many bands cross near an edge, as in a supercell."}, "notes": ["Each mass is that of one parabolic band with as many electrons and the same conductivity or Seebeck coefficient.", "While one sign of carrier conducts, the coefficient depends on how the relaxation time changes with energy, and not on its length. The second set of values has scattering in proportion to the density of states, which in doped crystals missed measurements by more, nearly always falling short, and sometimes had the wrong sign.", "Doping only moves the Fermi level in the static crystal's bands, which is crude at 10²¹ per cm³. Phonon drag and polarons are left out, and whether the crystal can be so doped or so heated isn't calculated.", "The remaining notes are on the crystal's structure and ground state.", "In a wide-gap oxide of Ti, V, Nb, Ta, Mo or W, the gap in r²SCAN is typically 0 to 15% below the measured edge of absorption, by our tests."], "caution": "Some of these results are doubtful; see the notes after them.", "values": {"net_doping_per_cm3": [1e+18, 1e+19, 1e+20, 1e+21], "seebeck_coefficient_microvolt_per_K": {"300 K": [-815, -617, -419, -221], "600 K": [-849, -650, -452, -251], "900 K": [-861, -663, -464, -263]}, "seebeck_coefficient_with_scattering_by_density_of_states_microvolt_per_K": {"300 K": [-802, -604, -407, -218], "600 K": [-857, -658, -460, -261], "900 K": [-870, -671, -473, -272]}, "seebeck_coefficient_by_axis_microvolt_per_K": {"a": {"300 K": [-725, -527, -328, -127], "600 K": [-774, -576, -377, -175], "900 K": [-805, -607, -408, -208]}, "c": {"300 K": [-820, -621, -423, -225], "600 K": [-851, -652, -454, -253], "900 K": [-862, -664, -465, -264]}}, "conductivity_over_relaxation_time_1e18_per_ohm_m_s": {"300 K": [0.0054, 0.054, 0.54, 5.2], "600 K": [0.0042, 0.042, 0.42, 4.1], "900 K": [0.0034, 0.034, 0.33, 3.2]}, "conductivity_over_relaxation_time_by_axis_1e18_per_ohm_m_s": {"a": {"300 K": [0.00038, 0.0038, 0.037, 0.28], "600 K": [0.00015, 0.0015, 0.015, 0.13], "900 K": [8.8e-05, 0.00088, 0.0087, 0.078]}, "c": {"300 K": [0.015, 0.15, 1.5, 15], "600 K": [0.012, 0.12, 1.2, 12], "900 K": [0.0099, 0.099, 0.99, 9.6]}}, "fermi_level_above_the_conduction_band_bottom_eV": {"300 K": [-0.19, -0.13, -0.07, 0.0], "600 K": [-0.42, -0.3, -0.18, -0.06], "900 K": [-0.67, -0.49, -0.31, -0.13]}, "conductivity_mass_in_electron_masses": {"300 K": [5.2, 5.2, 5.3, 5.4], "600 K": [6.7, 6.7, 6.7, 6.9], "900 K": [8.4, 8.4, 8.4, 8.7]}, "seebeck_mass_in_electron_masses": {"300 K": [12, 12, 12, 12], "600 K": [7.8, 7.8, 7.8, 7.4], "900 K": [5.8, 5.8, 5.7, 5.4]}, "highest_power_factor_over_relaxation_time_1e10_W_per_m_K2_s": {"300 K": 25, "600 K": 26, "900 K": 22}, "doping_at_that_power_factor_per_cm3": {"300 K": 1e+21, "600 K": 1e+21, "900 K": 1e+21}, "seebeck_coefficient_at_that_power_factor_microvolt_per_K": {"300 K": -221, "600 K": -251, "900 K": -263}, "gap_of_these_bands_eV": 3.77}, "structure": {"cell": {"a": 6.905, "c": 9.99}, "sites": [["Rb", "4f", "1/3", "2/3", 0.0586], ["Ti", "2b", 0, 0, 0], ["Si", "6h", 0.3783, 0.1371, 0.25], ["O", "6h", 0.4962, 0.4117, 0.25], ["O", "12i", 0.0344, 0.788, 0.613]], "relaxed_in": "r²SCAN", "starting_structure": "a measured one from the Crystallography Open Database"}, "ground_state": {"method": "r²SCAN", "program": "dft", "energy_above_hull_meV_per_atom": 0, "magnetic_order": "none"}, "notes_on_the_results": {"notes": ["The electrons are so heavy that they may hop rather than move in bands, which the calculation assumes.", "The bands have a gap of 3.77 eV, against a gap of 3.77 eV without spin–orbit coupling.", "Within 0.3 eV of their bottom, the conduction bands have minima at M (3 valleys), at Γ (one valley, 0.02 eV higher), at Γ (one valley, 0.04 eV higher), at H (one valley, 0.19 eV higher) and further off at other points. Valleys with a barrier of under 15 meV between them count as one. Where two bands cross, the interpolation can make the crossing look like a valley.", "The sums count the calculated bands' states within 1.2 eV of the band edges, with BoltzTraP2's limit on the Fermi function's argument (fd._FD_XMAX) set to 60. For the second set, our script finds the mean squared velocity at each energy in bins of 0.005 meV, on up to eight randomly shifted k-meshes.", "BoltzTraP2 interpolated the bands from 234 k-points that symmetry leaves distinct, and misses further points near the edges by about 1 meV. The crystal's lattice planes lie up to 10.0 Å apart, so each k-point near a band edge was put on a line of 16 across the zone, at right angles to those planes. As a check, the sums were repeated with lines of half as many, and with a Fourier series that is smoother from one line to the next, each time with other random shifts. That changes the given tables of Seebeck coefficients and conductivities by 2% or less, with a coefficient's size taken as at least 86 μV/K and at most 500.", "The values without an axis are for grains of all orientations side by side. It can conduct under 5% as well in the plane of a and b as it does at best, so the coefficient there is of little use.", "The highest power factor is sought among the dopings of 10¹⁷ to 10²¹ per cm³ that give the coefficient the carriers' own sign, and leave the Fermi level within 0.5 eV of the gap. At 300, 600 and 900 K it is still rising at one of those limits."]}, "run_times": {"this_property": ["r²SCAN+SOC single point with band energies, 2 runs (30 atoms, 48 k-points): 36 s (bands at 24 k-points) and 1.8 min (bands at 116 k-points) on 16 vCPUs (Intel Xeon).", "r²SCAN+SOC single point with band energies (30 atoms, 48 k-points, bands at 128 k-points): 3.1 min on 16 vCPUs (Intel Xeon).", "BoltzTraP2, band interpolation and Boltzmann transport, 3 runs (30 atoms, 22 bands): from 20 s (130 irreducible k-points) to 23 s (234 irreducible k-points) on 4 vCPUs (AMD EPYC), summing to 65 s.", "BoltzTraP2, band interpolation and search for valleys (30 atoms, 22 bands, 112 irreducible k-points): 2 s on 4 vCPUs (Intel Xeon).", "Together these used 92 vCPU-minutes."]}}